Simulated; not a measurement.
{"formula": "BaBr2F8", "space_group": "I-4", "property": "Pockels effect", "method": {"name": "r²SCAN perturbation theory for χ⁽²⁾, the Raman tensors, the Born charges and the vibrations at Γ, in a clamped cell at 0 K and at low optical frequency", "program": "The DFT code, with our own scripts for combining those by Veithen, Gonze and Ghosez's formula", "known_error": "In our tests on ten bulk crystals with gaps over 1.5 eV in r²SCAN, a main entry was typically 16% from the measured one and 0.6 to 1.3 times it, but three or four times off against films of AlN and GaN, and other entries were rougher."}, "notes": ["r is in Voigt's notation, with x, y and z along a, b and c. Symmetry gives the entries that aren't listed, and all change sign in the inverted crystal.", "Each largest value is over all polarisations of the light and directions of the field. The field's sense, which isn't given, is the one that makes r positive, and its parts' signs follow that.", "A field E changes the refractive index n by −n³rE/2.", "The remaining notes are on the crystal's structure and ground state.", "The gap of a halide in r²SCAN is typically 25 to 35% too narrow, by our tests."], "values": {"largest_r_pm_per_V": 2.59, "largest_n3r_pm_per_V": 10.2, "largest_n3r_over_the_permittivity_along_the_field_pm_per_V": 1.13, "of_the_largest_r": {"light_polarised": "at θ = 49° from z and φ = 32° from x", "field": "at θ = 69° from z and φ = 10° from x", "electrons_part_pm_per_V": 0.46, "ions_part_pm_per_V": 2.14, "clamped_permittivity_along_the_field": 9.48, "vibrations_that_give_most": [{"frequency_cm-1": 110, "part_pm_per_V": 1.23, "kinetic_energy": "83% on F"}, {"frequency_cm-1": 454, "part_pm_per_V": 0.71, "kinetic_energy": "74% on F and 26% on Br"}]}, "of_the_largest_n3r_over_the_permittivity": {"light_polarised": "at θ = 57° from z and φ = 32° from x", "field": "at θ = 47° from z and φ = 11° from x", "refractive_index": 1.59, "r_pm_per_V": 2.41, "electrons_part_pm_per_V": 0.44, "ions_part_pm_per_V": 1.97, "clamped_permittivity_along_the_field": 8.62, "vibrations_that_give_most": [{"frequency_cm-1": 110, "part_pm_per_V": 0.88, "kinetic_energy": "83% on F"}]}, "r_pm_per_V": {"r51": 1.81, "r41": 1.65, "r63": 1.46, "r13": 0.72}, "electrons_parts_pm_per_V": {"r51": 0.33, "r41": 0.27, "r63": 0.23, "r13": 0.28}, "ions_parts_pm_per_V": {"r51": 1.49, "r41": 1.38, "r63": 1.23, "r13": 0.43}, "refractive_indices_for_light_polarised": {"across c": 1.624, "along c": 1.518}}, "structure": {"cell": {"a": 9.672, "c": 8.022}, "sites": [["Ba", "2a", 0, 0, 0], ["Ba", "2c", 0, 0.5, 0.25], ["Br", "8g", 0.1576, 0.2233, 0.6348], ["F", "8g", 0.0161, 0.8207, 0.7309], ["F", "8g", 0.0592, 0.775, 0.2519], ["F", "8g", 0.0848, 0.382, 0.5318], ["F", "8g", 0.1601, 0.2456, 0.0435]], "relaxed_in": "r²SCAN", "starting_structure": "a calculated one from the Materials Project"}, "ground_state": {"method": "r²SCAN", "program": "dft", "energy_above_hull_meV_per_atom": 0, "magnetic_order": "none"}, "notes_on_the_results": {"notes": ["The electrons' response keeps r²SCAN's own gap, which is about 3.9 eV on its k-mesh, though a mesh can miss the band edges. The cell is clamped, as above its acoustic resonances, so the part that a piezoelectric strain adds is left out.", "An assumed error of 0.06 eV/Å² in the force constants could change the largest r by about 0.36 pm/V.", "The product n³r is largest for about the same light and field as r.", "An assumed error of 0.06 eV/Å² in the force constants could change the r in the largest n³r over the permittivity by about 0.41 pm/V."]}, "run_times": {"this_property": ["r²SCAN DFPT Raman tensors and χ⁽²⁾ with their ground state (22 atoms, 2×2×2 k-mesh, 3×3×3 k-mesh for the density and further k-points of its own for the field's response): 48 s on 16 vCPUs (AMD EPYC).", "r²SCAN DFPT Γ-point phonons, permittivity and Born charges with their ground state (22 atoms, 3×3×3 k-mesh, further k-points of its own for the field's response): 46 s on 16 vCPUs (AMD EPYC).", "Together these used 25 vCPU-minutes."]}}